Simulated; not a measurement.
{"formula": "LaY2Ir", "space_group": "Pnma", "property": "relaxed structure and formation energy", "method": {"name": "r²SCAN", "program": "dft", "known_error": "On alloys and other crystals with few anions or none in our tests, it missed measured formation enthalpies by 0.05 eV per atom and volumes by 1.5% on average. Its competing phases and elements may have used any of our builds. Put on one zero, their energies agreed within 0.13 meV per atom in nine of ten, but about one magnetic run in fifty ended in another state."}, "notes": ["A learned potential took the relaxation's first steps, and DFT finished it. No distortion of lower symmetry was looked for, except any that an order of spins or orbitals brings, so the crystal may be unstable against one.", "The values with spin–orbit coupling rest on a further run, with no atom moved and the spins started along c. All the others leave it out.", "The hull is built from a list of measured and predicted phases of these elements, in the same method. Most of those were relaxed by a learned potential and then loosely by DFT, which in a few left the potential's cell as it was.", "In our tests the cohesive energies of 22 transition metals missed by 0.4 eV per atom on average, and a compound carries its elements' errors in proportion.", "The states at the Fermi level are averaged over about 0.1 eV.", "The formation energy is relative to double hcp La, hcp Y (ferromagnetic in r²SCAN, unlike the real metal; the moments lower that metal by about 40 meV per Y atom) and fcc Ir.", "Our list of phases has no other structure of this formula, so none was compared."], "caution": "Some of these results are doubtful; see the notes after them.", "structure": {"cell": {"a": 7.296, "b": 9.585, "c": 6.578}, "sites": [["La", "4c", 0.0475, 0.25, 0.136], ["Y", "8d", 0.1671, 0.0667, 0.6726], ["Ir", "4c", 0.3769, 0.25, 0.9421]], "relaxed_in": "r²SCAN", "before_relaxation": {"source": "a calculated one from the Alexandria database", "space_group": "Pnma", "cell": {"a": 7.326, "b": 9.533, "c": 6.552}, "sites": [["La", "4c", 0.042, 0.25, 0.1383], ["Y", "8d", 0.1721, 0.066, 0.6695], ["Ir", "4c", 0.3778, 0.25, 0.9417]]}}, "values": {"formation_energy_eV_per_atom": -0.574, "energy_above_hull_meV_per_atom": 13, "cohesive_energy_eV_per_atom": 5.4, "band_gap_eV": 0.0, "states_at_fermi_level_per_eV_per_atom": 0.81, "unenhanced_sommerfeld_coefficient_mJ_per_K2_per_mol_of_atoms": 1.92, "density_g_per_cm3": 7.35, "volume_Å3_per_atom": 28.75, "magnetic_order": "ferromagnetic", "kind_of_order_is_decided_in_this_method": false, "net_moment_μB_per_formula_unit": 0.34, "formation_energy_with_spin_orbit_eV_per_atom": -0.565, "band_gap_with_spin_orbit_eV": 0.0, "states_at_fermi_level_with_spin_orbit_per_eV_per_atom": 0.77, "dimensions_of_bonding": 3, "is_polar": false, "nearest_neighbours_Å": {"La–Ir": 2.72, "Y–Ir": 2.85}, "neighbours": {"La": "2 Ir at 2.72 and 3.04 Å (142° apart), 8 Y at 3.62 to 3.86 Å and 2 La at 3.94 Å", "Y": "3 Ir (1 at 2.85, 1 at 2.93 and 1 at 3.41 Å, the nearest two 100° apart), 6 Y at 3.51 to 3.79 Å and 4 La at 3.62 to 3.86 Å", "Ir": "2 La at 2.72 and 3.04 Å and 6 Y (2 at 2.85, 2 at 2.93 and 2 at 3.41 Å)"}, "lowest_mixture_of_other_formulas": [{"formula": "Y5Ir2", "space_group": "C2/c", "share_of_atoms": 0.7, "formation_energy_eV_per_atom": -0.685, "structure_is_from": "the Materials Project"}, {"formula": "La3Ir", "space_group": "Pnma", "share_of_atoms": 0.2, "formation_energy_eV_per_atom": -0.535, "structure_is_from": "the Materials Project"}, {"formula": "La", "share_of_atoms": 0.1}], "energy_above_that_mixture_meV_per_atom": 13}, "notes_on_the_results": {"notes": ["The relaxed crystal is itself among the listed phases, one from Alexandria.", "The magnetic order is undecided, since the lowest states are too close to rank with confidence. DFT often gives a metal weak moments that the real one lacks, so this one's may not be real."]}, "run_times": {"relaxation_and_ground_state": ["The learned potential PET-MAD, first guess at the structure, which DFT may not use (16 atoms): 16 s on 4 vCPUs (AMD EPYC).", "r²SCAN single point, 12 runs (16 atoms): from 28 s (72 k-points, light settings) to 3.5 min (72 k-points, spin-polarised, light settings) on 4 vCPUs, summing to 16 min.", "r²SCAN relaxation, 2 runs (16 atoms): 70 s (90 k-points, 5 steps) and 2.7 min (96 k-points, spin-polarised, 6 steps) on 4 vCPUs.", "r²SCAN single point with band energies (16 atoms, 200 k-points, bands at 116 k-points, spin-polarised): 4.7 min on 4 vCPUs (AMD EPYC).", "r²SCAN single point with density of states (16 atoms, 54 k-points, 432-point k-mesh for the density of states, spin-polarised): 2.6 min on 4 vCPUs (Intel Xeon 6975P-C).", "r²SCAN+SOC single point with density of states (16 atoms, 54 k-points, 432-point k-mesh for the density of states): 29 s on one H100 GPU.", "Together these used 1.8 vCPU-hours and 29 s of an H100."]}}